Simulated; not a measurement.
{"formula": "Ca2Ni12P7", "space_group": "P-6", "property": "surface energy and work function", "of": {"face": "(0 0 0 1)", "terminations": ["CaNi6P3, with CaNi6P4 at 1.83 Å beneath it as cut", "CaNi6P4, with CaNi6P3 at 1.83 Å beneath it as cut"]}, "method": {"name": "r²SCAN on a slab", "program": "dft", "known_error": "In our r²SCAN tests, work functions were 0.2 eV too low on average and up to 0.7 (37 faces of 16 crystals), and five elements' mean surface energies within 21% of measurement; compounds' are untested."}, "notes": ["The slab has no spin, so any moment that Ni would take up at the face is left out.", "The surface stress is rough: in our test on one face of a metal, it went from 0.8 to 1.9 N/m with the mesh and the thickness.", "The slab's two sides differ, so its energy and stress are their means, and any pair of numbers is in the order of the terminations.", "The slab is bare and stoichiometric. A learned potential (PET-OMat) chose its cut and starting positions, from which r²SCAN relaxed it, with its middle held. A reconstruction may have been missed, and no other thickness was tried."], "structure": {"cell": {"a": 9.007, "c": 3.651}, "sites": [["Ca", "1a", 0, 0, 0], ["Ca", "1d", "1/3", "2/3", 0.5], ["Ni", "3j", 0.0989, 0.393, 0], ["Ni", "3j", 0.3929, 0.2118, 0], ["Ni", "3k", 0.0466, 0.7627, 0.5], ["Ni", "3k", 0.5472, 0.1201, 0.5], ["P", "1e", "2/3", "1/3", 0], ["P", "3j", 0.0744, 0.6294, 0], ["P", "3k", 0.2643, 0.038, 0.5]], "relaxed_in": "r²SCAN", "starting_structure": "a calculated one from the Materials Cloud three-dimensional crystals database, as copied in the data set Massive Atomic Diversity", "slab": {"atoms": 63, "thickness_A": 11.0, "surface_cell": {"a": 9.01, "b": 9.01, "gamma": 120.0}}}, "values": {"mean_surface_energy_J_per_m2": 1.39, "work_function_eV": [4.24, 4.41], "mean_tensile_surface_stress_averaged_over_directions_N_per_m": 1.3, "outer_atoms_move_out_from_slab_middle_A": [{"Ca": 0.26, "Ni": {"least": -0.4, "greatest": -0.13}, "P": 0.08}, {"Ca": 0.26, "Ni": -0.23, "P": 0.06}]}, "ground_state": {"method": "r²SCAN", "program": "dft", "energy_above_hull_meV_per_atom": 17, "magnetic_order": "none"}, "notes_on_the_results": {"notes": ["The cut breaks 21.4 Ni–Ni (2.57 to 2.82 Å), 21.4 Ni–P (2.27 to 2.56 Å) and 8.5 Ca–P (2.85 to 2.88 Å) bonds per nm², for the two new faces together."]}, "run_times": {"this_property": ["The learned potential PET-OMat, first guess at the structure, which DFT may not use (21 atoms): 10 s on 4 vCPUs (AMD EPYC).", "The learned potential PET-OMat, screening and relaxations of candidate slabs, 4 runs: from 35 s (at most 112 atoms, 1 face) to 4.5 min (at most 112 atoms, 10 faces) on 16 vCPUs, summing to 7.6 min.", "r²SCAN relaxation in a fixed cell, 4 runs (cell with vacuum): from 39 s (42 atoms, 40 k-points, 5 steps) to 5.1 min (63 atoms, 30 k-points, 5 steps) on 16 vCPUs, summing to 11 min.", "r²SCAN single point, 7 runs: from 15 s (21 atoms, 648 k-points) to 4.8 min (63 atoms, 60 k-points, cell with vacuum) on 16 vCPUs, summing to 13 min.", "Together these used 8.5 vCPU-hours.", "These runs were for 4 cuts of its faces together."]}}